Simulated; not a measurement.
{"formula": "Cu3TaTe4", "space_group": "P-43m", "property": "point defect", "of": {"defect": "Fe on Ta's site"}, "method": {"name": "HSE06 supercell at one k-point, with the atoms held where r²SCAN+rVV10 left them after a search in PBEsol, and corrected for its size", "program": "VASP 6.6.1, with our DFT code for the band gap and the permittivities, and pydefect 0.10.1 for the correction", "known_error": "Twelve levels of V to Ni in five semiconductors, none an oxide or halide, lay 0.2 eV too near the valence band on average and up to 0.75."}, "notes": ["Charges from +1 to −3 were calculated, in a supercell of 48 atoms whose images lie 10.2 Å apart. There, at one mean-value k-point, away from Γ, VASP relaxed 24 defect structures with PBEsol, and then, with r²SCAN+rVV10, the best at each charge that the defect held. A relaxation stops, often at its first step in the second functional, once it is predicted to gain under 4 meV more in the first or 8 meV in the second, and that gain is counted. One that runs out of steps may have up to 50 meV left. The size correction (after Kumagai and Oba) uses a static permittivity of 9.2.", "Where Fe has a partly filled d or f shell, its levels are less sure, since its structures and spins come from semilocal functionals, and a hybrid too can misplace such a shell.", "Only the nearest neighbours are listed, so longer bonds may be left out.", "The remaining notes are on the crystal's structure and ground state.", "r²SCAN+rVV10 puts Cu's and Ag's filled d levels too high, so such a compound's gap is typically 0.6 to 1.1 eV too narrow, and can close."], "values": {"host_band_gap_eV": 1.72, "stable_charges": null, "transition_levels": [{"charges": "+1/0", "above_valence_band_eV": null, "below_conduction_band_eV": null}, {"charges": "0/-1", "above_valence_band_eV": null, "below_conduction_band_eV": null}, {"charges": "-1/-2", "above_valence_band_eV": 1.0, "below_conduction_band_eV": 0.72}]}, "structure": {"cell": {"a": 5.903}, "sites": [["Cu", "3c", 0, 0.5, 0.5], ["Ta", "1b", 0.5, 0.5, 0.5], ["Te", "4e", 0.2409, 0.2409, 0.2409]], "relaxed_in": "r²SCAN+rVV10", "starting_structure": "a calculated one from the Materials Project"}, "ground_state": {"method": "r²SCAN+rVV10", "program": "our DFT code", "energy_above_hull_meV_per_atom": 0, "magnetic_order": "none"}, "notes_on_the_results": {"notes": ["VASP then ran HSE06 on four of the defect's structures and on the perfect cell, with the atoms held. Those are the states that were stable in r²SCAN or might become so, with any other spin that lay lowest in PBEsol but that neither of the two could hold, and the hybrid hasn't tested any other charge. The valence-band top is the perfect cell's highest level, moved by r²SCAN's step from its k-point to the true top, and the gap of 1.7 eV is HSE06's by our DFT code. These values leave out spin–orbit coupling, which narrows the ground state's gap by 0.09 eV.", "The level (−1/−2) lies 1.00 eV above the valence-band top and 0.72 eV below the conduction-band bottom.", "At a charge of −2, with five unpaired electrons and 80% of the atoms' spin on one Fe, it has 4 Te at 2.64 Å and 6 Cu at 2.88 to 2.94 Å, where Ta had 4 Te at 2.65 Å and 6 Cu at 2.95 Å. At a charge of −1, with four unpaired electrons and 91% of the atoms' spin on one Fe, it has 4 Te at 2.61 Å and 6 Cu at 2.88 to 2.99 Å, where Ta had 4 Te at 2.65 Å and 6 Cu at 2.95 Å. At a charge of 0, with three unpaired electrons and 88% of the atoms' spin on one Fe, it has 4 Te at 2.57 Å and 6 Cu at 2.91 to 3.01 Å, where Ta had 4 Te at 2.65 Å and 6 Cu at 2.95 Å. At a charge of +1, with two unpaired electrons and 75% of the atoms' spin on one Fe, it has 4 Te at 2.53 Å and 6 Cu at 2.95 to 2.98 Å, where Ta had 4 Te at 2.65 Å and 6 Cu at 2.95 Å.", "At least one of VASP's SCFs in the hybrid diverged. Our script discards such an SCF and tries again, with gentler mixing or else by direct minimisation (ALGO = All), which the inputs here may not show. A retry can fail too, or end in an electronic state that isn't the lowest.", "With two or more holes, this defect may have a lower structure than the search found, since the atoms around it can then bond or move in more ways than were tried. So the values that this is likeliest to change aren't given, and the others are for the structures that were found."]}, "run_times": {"this_property": ["Our DFT code, r²SCAN single point, 2 runs (8 atoms): 6 s (54 k-points) and 14 s (256 k-points) on 4 vCPUs.", "Our DFT code, r²SCAN single point with band energies, 3 runs (8 atoms): from 7 s (5×5×5 k-mesh, bands at 4 k-points) to 19 s (54 k-points, bands at 29 k-points) on 4 vCPUs, summing to 38 s.", "Our DFT code, HSE06 single point with band energies (8 atoms, 5×5×5 k-mesh, bands at 6 k-points): 1.9 min on 16 vCPUs (Intel Xeon).", "Our DFT code, r²SCAN DFPT Γ-point phonons, permittivity and Born charges with their ground state (8 atoms, 5×5×5 k-mesh, further k-points of its own for the field's response): 22 s on 16 vCPUs (AMD EPYC).", "pydefect, finite-size charge corrections, 27 runs: 1 to 3 s each on 4 vCPUs, summing to 54 s.", "Its runs, timed or not, include those on the perfect crystal, and the semilocal search for the defect's structures."]}}